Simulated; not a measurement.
{"formula": "Mn2Nb2O7", "space_group": "C2/m", "property": "refractive index and optical absorption", "method": {"name": "r²SCAN+U by independent particles, moved to HSE06's gap, without excitons, local fields, phonons or spin–orbit coupling", "program": "dft", "known_error": "We have no test on magnets, and in our tests on 54 other crystals with direct gaps over 1.2 eV, it missed the refractive index measured below the gap by 3% on average."}, "notes": ["In a magnet one shift for all transitions is crude, and those within an ion's own shell, which colour many such crystals, are missing.", "The onsets share the error of HSE06's gap. In our tests on 44 magnetic insulators of 3d metals, HSE06 missed the measured gap, mostly an edge of absorption, by 0.7 eV on average, and was usually too wide.", "The remaining notes are on the crystal's structure and ground state.", "In our tests on oxides of divalent Mn or Ni, the gap in r²SCAN with a U was mostly too narrow, by up to 1.8 eV.", "r²SCAN+U can choose the wrong magnetic order, or give one to a crystal that really has none."], "values": {"refractive_index_at_long_wavelengths": 2.01, "electronic_permittivity": 4.05, "refractive_index_at_589_nm": 2.08, "refractive_index_at_589_nm_by_polarisation": {"along a": 2.02, "perpendicular to the ab plane": 2.09, "along b": 2.12}, "birefringence_at_long_wavelengths": 0.092, "birefringence_at_589_nm": 0.109, "abbe_number": 20, "onset_of_direct_absorption_at_1_per_μm_eV": 3.71, "onset_above_band_gap_eV": 0.15, "onset_of_direct_absorption_at_10_per_μm_eV": 3.75, "direct_absorption_at_589_nm_per_μm": 0, "efficiency_of_an_ideal_solar_cell_0.5_μm_thick_by_direct_absorption_percent": 0.5}, "structure": {"cell": {"a": 6.684, "b": 8.946, "c": 5.345, "beta": 101.48}, "sites": [["Mn", "4g", 0, 0.3112, 0], ["Nb", "4i", 0.2536, 0, 0.3937], ["O", "2c", 0, 0, 0.5], ["O", "4i", 0.4368, 0, 0.7204], ["O", "8j", 0.2272, 0.1722, 0.2035]], "relaxed_in": "r²SCAN+U (U = 1.7 eV on Mn)", "starting_structure": "a calculated one from the Alexandria database"}, "ground_state": {"method": "r²SCAN+U", "program": "dft", "energy_above_hull_meV_per_atom": 46, "magnetic_order": "antiferromagnetic"}, "notes_on_the_results": {"notes": ["Every transition is moved up by 0.92 eV, which makes the least direct gap 3.71 eV, as in HSE06. The band gap in HSE06 is 3.56 eV, and without phonons nothing is absorbed between the two.", "The transition across r²SCAN+U's least direct gap is weak: its Kane energy 2|p|²/m is 0.24 eV, as a mean over polarisations. The first transition at that point whose mean Kane energy is 1 eV or more lies 2.88 eV higher. But absorption is strong just above that gap, so the transition across the least direct gap doesn't describe the edge.", "The polarisations' onsets lie close together: their spread, from where one reaches 1 per μm to where all do, is 0.06 eV.", "Up to 11 eV, the mean ε₂, smoothed by 0.1 eV, has peaks of 2.3 at 4.1 eV, 1.5 at 5.2 eV and 5.5 at 9.6 eV."]}, "run_times": {"this_property": ["HSE06 single point with band energies (22 atoms, 30 k-points, bands at 7 k-points, spin-polarised): 60 s on 16 vCPUs (AMD EPYC).", "r²SCAN+U single point with independent-particle optics (22 atoms, 144 k-points, 205 bands, k·p interpolation between the k-points, spin-polarised): 99 s on 16 vCPUs (AMD EPYC).", "r²SCAN+U single point with independent-particle optics (22 atoms, 144 k-points, 1 k-point for the optics, 75 empty bands, spin-polarised): 53 s on 16 vCPUs (AMD EPYC).", "Together these used 57 vCPU-minutes."]}}